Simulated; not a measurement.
{"formula": "K5OBr2Cl", "space_group": "Immm", "property": "refractive index and optical absorption", "method": {"name": "r²SCAN+rVV10 by independent particles, moved to HSE06's gap, without excitons, local fields, phonons or spin–orbit coupling", "program": "dft", "known_error": "In our tests on 54 crystals with direct gaps over 1.2 eV, it missed the refractive index measured below the gap by 3% on average, while Abbe numbers were about a quarter too high, and absorption near the edge was often only half the measured."}, "notes": ["The onsets share the error of HSE06's gap. In our tests on 150 semiconductors to which it gave 1 to 4 eV, HSE06 missed the measured gap by 0.3 eV on average, and was up to about 1 eV too narrow in ionic ones.", "The remaining notes are on the crystal's structure and ground state.", "The gap in r²SCAN+rVV10 is typically 20 to 30% too narrow, by our tests."], "values": {"refractive_index_at_long_wavelengths": 1.58, "electronic_permittivity": 2.5, "refractive_index_at_589_nm": 1.61, "refractive_index_at_589_nm_by_polarisation": {"along a": 1.6, "along b": 1.62, "along c": 1.61}, "birefringence_at_long_wavelengths": 0.013, "birefringence_at_589_nm": 0.014, "abbe_number": null, "onset_of_direct_absorption_at_1_per_μm_eV": 3.16, "onset_above_band_gap_eV": 0.67, "onset_of_direct_absorption_at_10_per_μm_eV": 6.06, "direct_absorption_at_589_nm_per_μm": 0, "efficiency_of_an_ideal_solar_cell_0.5_μm_thick_by_direct_absorption_percent": 4.1}, "structure": {"cell": {"a": 4.981, "b": 7.193, "c": 15.548}, "sites": [["K", "2a", 0, 0, 0], ["K", "8l", 0, 0.254, 0.3819], ["O", "2b", 0, 0.5, 0.5], ["Br", "4i", 0, 0, 0.2086], ["Cl", "2d", 0.5, 0, 0.5]], "relaxed_in": "r²SCAN+rVV10", "starting_structure": "a calculated one from the Alexandria database"}, "ground_state": {"method": "r²SCAN+rVV10", "program": "dft", "energy_above_hull_meV_per_atom": 44, "magnetic_order": "none"}, "notes_on_the_results": {"notes": ["Every transition is moved up by 0.92 eV, which makes the least direct gap 2.48 eV, as in HSE06. That is also its band gap.", "The transition across r²SCAN+rVV10's least direct gap, at Γ, is weak: its Kane energy 2|p|²/m is 0.08 eV, as a mean over polarisations (0.24 along a, 0.00 along b and 0.00 along c). No transition at that point up to 3.0 eV higher has a mean Kane energy of 1 eV.", "Direct absorption that is under 1 per μm, but can still matter in a thick piece, begins at the least direct gap of 2.48 eV.", "Some polarisation reaches 1 per μm at 3.11 eV, and at 4.33 eV all of them do, a spread of 1.21 eV. By axis, it is first reached at 4.33 eV along a, 3.16 eV along b and 3.11 eV along c.", "The mean index rises by 0.0279 from 656 to 486 nm, for an Abbe number of 21.8, which doesn't count, since the crystal absorbs at or near those wavelengths.", "Sunlight (AM1.5G) offers 6.4 mA/cm² above the band gap of 2.48 eV, of which a film 500 nm thick on a mirror, with no reflection at its front, absorbs 2.1. With only the radiative loss of a perfect absorber with that gap, a film's efficiency would be 4.1%."]}, "run_times": {"this_property": ["HSE06 single point with band energies (9 atoms, 48 k-points, bands at 1 k-point): 16 s on 16 vCPUs (Intel Xeon).", "r²SCAN+rVV10 single point with independent-particle optics (9 atoms, 64 k-points, 32-point k-mesh for the optics, 85 bands, k·p interpolation between the k-points): 77 s on 4 vCPUs (Intel Xeon).", "r²SCAN+rVV10 single point with independent-particle optics (9 atoms, 64 k-points, 1 k-point for the optics, 18 empty bands): 21 s on 4 vCPUs (Intel Xeon).", "Together these used 11 vCPU-minutes."]}}